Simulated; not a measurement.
{"formula": "Ca2PdGa", "space_group": "R3m", "property": "pair of antisites", "of": {"defect": "Ga and Pd on each other's sites", "charge": 0}, "method": {"name": "r²SCAN+rVV10 supercell, relaxed in a fixed cell", "program": "dft", "known_error": "It wasn't checked against measurement; in our tests larger cells changed it by up to 0.52 eV, and may change it by more where the two atoms aren't neighbours or leave their sites."}, "notes": ["Two nearby atoms of unlike elements, from among Ca, Ga and Pd, were exchanged in a supercell of 48 atoms that repeats every 11.4 Å, and all atoms were relaxed in the fixed cell.", "An element's sites are numbered in the order in which the structure lists them."], "structure": {"cell": {"a": 4.337, "c": 21.114}, "sites": [["Ca", "3a", 0, 0, 0], ["Ca", "3a", 0, 0, 0.174], ["Pd", "3a", 0, 0, 0.4195], ["Ga", "3a", 0, 0, 0.7541]], "relaxed_in": "r²SCAN+rVV10", "starting_structure": "a calculated one from the Alexandria database"}, "values": {"energy_to_exchange_two_nearby_atoms_eV": 0.37}, "ground_state": {"method": "r²SCAN+rVV10", "program": "dft", "energy_above_hull_meV_per_atom": 103, "magnetic_order": "none"}, "notes_on_the_results": {"notes": ["The cheapest pair that stays exchanged is Ga–Pd (2.50 Å), whose exchange takes 0.37 eV.", "The mean distance to the atoms that were nearest to each site goes from 2.50 to 2.62 Å with Pd on Ga's site (2 Pd and 1 Ga, which end at 2.45 to 2.70 Å) and from 2.50 to 2.48 Å with Ga on Pd's site (1 Pd and 2 Ga).", "It has a moment of 0.46 μB.", "A learned potential (PET-OMat) gave DFT its first guesses, and found no other low minimum by pushing the atoms around this pair, leaving aside any in which it goes back. Also relaxed: Ca1–Pd (3.10 Å), 1.65 eV higher; Ca2–Pd (5.34 Å), 1.74 eV higher; Ca2–Ga (5.33 Å), 1.95 eV higher; Ca1–Ga (5.19 Å), 2.26 eV higher; Ca2–Pd (5.18 Å), 2.27 eV higher. Part of that comparison is only on the relaxation's coarser k-points. Ca2–Ga (3.10 Å), Ca1–Ga (3.11 Å), Ca2–Pd (3.12 Å), Ca2–Ga (5.78 Å) and Ca1–Ga (5.34 Å) don't count, since on relaxing one of the two atoms goes back to its own site, or to another site of its element, or a like atom takes the site that it left. Ca2–Pd (5.34 Å), which is much dearer, fails a check, so its own energy is unsure. Of the 20 atoms over 5.0 Å away, it moves 4 by more than the 0.5 Å that is allowed. The largest such move is Ga's 0.69 Å, so the supercell may be too small for it, or the crystal unstable."]}, "run_times": {"this_property": ["The learned potential PET-OMat, relaxations of a supercell with an antisite pair, 2 runs (48 atoms): 36 s (5 defect positions) and 2.3 min (6 defect positions) on 16 vCPUs.", "r²SCAN+rVV10 relaxation in a fixed cell, 24 runs (48 atoms, 16 k-points): from 49 s (5 steps) to 17 min (spin-polarised, 4 steps) on 16 vCPUs, summing to 1.9 h.", "r²SCAN+rVV10 single point, 26 runs (48 atoms): from 2.5 min (100 k-points) to 25 min (100 k-points, spin-polarised) on 16 vCPUs, summing to 3.2 h.", "r²SCAN+rVV10 single point, 2 runs (4 atoms): 13 s (192 k-points) and 54 s (1,200 k-points) on 4 vCPUs (Intel Xeon).", "Together these used 81 vCPU-hours.", "Its runs, timed or not, include those on the perfect crystal."]}}